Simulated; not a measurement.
{"material": "amorphous SiO₂/largely crystalline HfO₂ with an oxide layer of 75% Dy and 25% Rb", "family": "dipole layers between amorphous silica and largely crystalline hafnia", "design": {"dopant": "Rb", "codopant": "Dy", "share": 75}, "added_cations_1e14_per_cm2": {"Dy": 5.44, "Rb": 1.81}, "method": "Learned potentials made this structure. NEP89 quenched the two films, and PET-MAD relaxed them, and then, with every mass set to 25 u, melted the middle of the stack at 5000 K, held it at 3200 K for 4.5 ps, cooled it to 1400 K in 9 ps and then to 100 K, and relaxed it. r²SCAN in our DFT code at 500 eV (PAW, Γ point, dipole correction) then relaxed it for up to 12 steps, towards 0.12 eV/Å. Atoms tagged 0 stayed where the potentials put them, and those tagged 2 moved as one body. The undoped stacks' and crystalline oxides' values were calculated beforehand in our DFT code, with the same PAW files. A threshold shift is the vacuum step of a blank, which is the same stack with a layer of HfO₂, less this stack's. The learned potential is poor for open 4f shells, so it melted Y in place of Dy, and only the DFT relaxation tells the two apart. There Dy is trivalent, with its 4f electrons held in the core, so their levels are left out of the gap.", "check_against_measurements": "This method missed its check: for six elements, differences between mean shifts were 0.32 V off, where 0.25 was allowed and predicting no change gives 0.44. That supports a large change's direction, and not its size. The other quantities are unchecked. Measured with Dy alone, in other stacks: about −0.25 V from a 1 nm cap, of which an unknown share reached the interface (Van Elshocht et al., Journal of Vacuum Science and Technology B 27, 209, 2009). No measured shift was compared for Rb.", "limits": "There is no silicon channel, gate metal or fixed charge, and the layer was put at the interface by hand. The potentials have no explicit long-range electrostatics. PET-MAD's energies favour large dipoles more than r²SCAN's do, so it probably exaggerates differences between layers. The slab's free faces can set its gap. The melt's height is fixed by an assumed volume for each oxide, which the added thickness mostly repeats.", "note": "This is one small glass. Its step scatters from glass to glass by 0.6 to 1.2 V, depending on the layer, so only the mean of many is a prediction. A state's shares are as our DFT code divides it among the atoms, and another division would give other shares.", "caution": "Some of these results are doubtful; see the notes after them.", "zero_of_the_shifts": "The blank only adds HfO₂ to HfO₂, which should shift nothing, yet its vacuum step lies 0.26 ± 0.05 V from that of the stack with no layer, for an unknown cause. So the zero of these shifts is unsure by about that much, and those from the blank were mostly more negative than the measured ones.", "threshold_shift_of_all_cells_V": {"mean": -0.789, "standard_error": 0.092, "cells": 127, "mean_from_the_stack_with_no_layer": -0.521}, "r2SCAN": {"vacuum_step_hafnia_less_silica_eV": 0.358, "slab_gap_eV": 3.054, "highest_filled_state_shares": {"O": 0.93, "Si": 0.0, "Hf": 0.0, "Dy": 0.06, "Rb": 0.01}, "lowest_empty_state_shares": {"O": 0.57, "Si": 0.38, "Hf": 0.0, "Dy": 0.03, "Rb": 0.02}, "threshold_shift_V": -1.588, "largest_force_left_eV_per_angstrom": 0.119, "dopants": {"Dy": {"effective_coordination_number": 5.35, "oxygen_bond_angstrom": 2.262, "share_of_its_oxygens_on_Si": 0.37, "share_of_its_oxygens_on_Hf": 0.67}, "Rb": {"effective_coordination_number": 4.9, "oxygen_bond_angstrom": 2.943, "share_of_its_oxygens_on_Si": 0.64, "share_of_its_oxygens_on_Hf": 0.27}}, "Si_O_Si_bridges": 42, "oxygens_on_one_Si": 11, "O_O_bonds": 0}, "structure_from_the_learned_potentials": {"cell_angstrom": [10.5, 10.5, 29.0], "elements": "O Si O O Si Si O O O O O Si O Si O Si O O Si O O O O Si Si O Si O Si O Si O O O Si Si O O Si O O O Si O Si O Si Si Si O O O Si Si O O O Si O O O O O O O Si O O O O O O O O O Hf Hf O O O O O O O O Hf O O O O O O O Hf O O O O O O Hf Hf O O O O Hf O Hf Hf O O O Hf Hf O O O O Hf O O O Hf O Hf O O O Hf Hf Hf O Hf O Hf O Hf Hf Hf Hf O O Hf O O O Dy Dy Dy O Dy Dy O O O O Dy Rb Rb O O", "tags": "100000110010011000101101101111001010101110010001001100001110001000001010212211122222122112221212211112211111122111121221112122222222221111221111111111111111111111", "positions_angstrom": [[8.395, 9.188, 9.451], [5.124, 1.172, 6.048], [5.323, 3.706, 8.386], [8.865, 1.651, 5.751], [7.66, 2.62, 6.27], [10.136, 1.412, 6.722], [10.39, 2.527, 12.31], [2.656, 1.844, 10.571], [8.237, 4.099, 6.018], [4.528, 6.225, 8.392], [7.182, 6.363, 13.963], [8.641, 9.618, 7.878], [7.549, 8.554, 5.027], [6.229, 2.211, 11.671], [2.011, 4.075, 11.975], [0.167, 6.698, 8.413], [8.772, 8.165, 7.176], [3.753, 8.69, 8.854], [2.646, 9.779, 9.095], [9.89, 0.076, 7.6], [9.0, 4.357, 9.831], [0.859, 3.554, 9.79], [0.75, 8.021, 7.616], [9.333, 5.706, 10.712], [4.426, 1.1, 13.696], [2.434, 0.303, 7.912], [7.458, 8.232, 10.478], [7.004, 8.84, 11.858], [2.288, 3.378, 10.497], [3.306, 4.408, 9.782], [5.025, 7.752, 8.437], [9.002, 6.321, 5.208], [6.189, 1.813, 10.08], [10.246, 2.674, 7.75], [1.92, 4.05, 15.488], [6.013, 2.256, 8.583], [4.904, 10.254, 14.502], [3.163, 4.462, 6.989], [9.91, 3.076, 9.317], [5.906, 3.73, 11.996], [7.746, 1.826, 12.2], [3.552, 1.296, 5.668], [1.809, 5.321, 6.687], [5.199, 1.108, 12.271], [9.44, 5.14, 6.236], [1.423, 5.681, 8.24], [2.34, 0.419, 6.302], [0.53, 3.979, 12.667], [8.935, 7.883, 5.568], [7.305, 10.165, 7.154], [1.885, 9.605, 10.415], [0.826, 3.983, 14.244], [4.047, 4.688, 8.381], [1.264, 8.144, 6.067], [5.156, 1.198, 7.686], [0.493, 4.634, 5.966], [6.113, 7.933, 9.568], [9.213, 1.457, 11.69], [9.361, 1.757, 10.072], [9.471, 5.82, 7.714], [0.996, 1.225, 5.897], [10.416, 8.448, 5.164], [8.082, 6.71, 10.769], [2.024, 6.709, 5.82], [6.22, 2.295, 5.558], [6.49, 9.203, 6.106], [7.465, 2.416, 7.874], [5.609, 8.139, 6.961], [10.447, 6.73, 9.998], [2.268, 9.375, 5.78], [2.831, 0.947, 13.558], [5.518, 10.246, 5.371], [4.378, 4.992, 23.923], [5.358, 6.853, 18.254], [6.862, 10.24, 22.156], [8.337, 3.241, 23.542], [9.32, 6.778, 19.786], [5.547, 8.438, 20.308], [5.234, 3.161, 18.284], [1.612, 3.237, 22.157], [4.38, 8.489, 23.92], [6.859, 3.242, 22.16], [9.584, 3.249, 21.955], [4.38, 1.49, 23.92], [7.931, 10.211, 18.152], [5.747, 4.992, 22.45], [4.337, 10.243, 21.963], [2.992, 8.576, 19.888], [3.371, 4.709, 15.143], [1.612, 6.737, 22.159], [1.938, 1.485, 23.97], [9.632, 1.493, 23.909], [8.208, 1.413, 20.047], [0.498, 4.988, 22.442], [0.207, 8.518, 20.278], [7.192, 8.492, 23.971], [1.937, 4.985, 23.972], [0.25, 1.518, 20.311], [2.905, 1.44, 20.21], [5.508, 1.456, 20.224], [4.506, 9.958, 16.504], [0.502, 8.487, 22.44], [4.333, 6.743, 21.964], [5.148, 4.987, 20.261], [8.2, 8.502, 20.012], [9.905, 0.098, 12.101], [6.755, 1.39, 18.471], [3.06, 8.502, 16.541], [6.813, 8.443, 18.495], [0.502, 1.487, 22.439], [7.192, 1.49, 23.97], [2.985, 0.224, 18.012], [4.863, 2.52, 14.393], [9.395, 10.216, 19.772], [4.524, 3.056, 16.299], [1.938, 8.489, 23.97], [5.889, 8.486, 16.285], [6.861, 6.74, 22.16], [1.614, 10.238, 22.154], [1.222, 5.028, 18.468], [4.566, 6.922, 14.0], [5.526, 1.317, 16.665], [9.63, 4.993, 23.916], [9.238, 3.176, 19.784], [9.632, 8.489, 23.911], [8.338, 6.739, 23.544], [4.332, 3.246, 21.965], [9.585, 6.742, 21.955], [7.19, 4.99, 23.973], [3.083, 3.236, 23.549], [8.338, 10.239, 23.54], [5.749, 1.49, 22.448], [9.588, 10.241, 21.955], [3.084, 10.237, 23.546], [5.402, 10.023, 18.389], [4.16, 3.102, 19.942], [7.857, 3.047, 18.159], [4.187, 6.884, 19.867], [3.084, 6.737, 23.549], [5.75, 8.491, 22.448], [4.045, 10.274, 19.858], [0.297, 5.037, 20.298], [1.161, 5.064, 16.464], [1.499, 1.614, 18.669], [0.129, 6.782, 18.246], [7.962, 6.81, 18.115], [2.591, 3.546, 18.859], [1.514, 0.651, 11.994], [1.542, 8.548, 18.268], [6.272, 8.26, 13.876], [0.125, 3.177, 18.3], [6.681, 4.96, 18.364], [4.198, 6.681, 16.217], [10.057, 5.196, 12.119], [0.312, 10.433, 18.292], [2.429, 2.681, 16.258], [8.252, 4.969, 19.959], [5.638, 4.947, 13.816], [9.18, 5.912, 15.668], [2.794, 6.833, 11.551], [5.708, 4.724, 16.179], [2.812, 6.292, 18.513]]}, "structure_after_r2SCAN": {"cell_angstrom": [10.5, 10.5, 29.0], "elements": "O Si O O Si Si O O O O O Si O Si O Si O O Si O O O O Si Si O Si O Si O Si O O O Si Si O O Si O O O Si O Si O Si Si Si O O O Si Si O O O Si O O O O O O O Si O O O O O O O O O Hf Hf O O O O O O O O Hf O O O O O O O Hf O O O O O O Hf Hf O O O O Hf O Hf Hf O O O Hf Hf O O O O Hf O O O Hf O Hf O O O Hf Hf Hf O Hf O Hf O Hf Hf Hf Hf O O Hf O O O Dy Dy Dy O Dy Dy O O O O Dy Rb Rb O O", "tags": "100000110010011000101101101111001010101110010001001100001110001000001010212211122222122112221212211112211111122111121221112122222222221111221111111111111111111111", "positions_angstrom": [[8.386, 9.206, 9.451], [5.124, 1.172, 6.048], [5.323, 3.706, 8.386], [8.865, 1.651, 5.751], [7.66, 2.62, 6.27], [10.136, 1.412, 6.722], [10.376, 2.578, 12.276], [2.626, 1.896, 10.599], [8.237, 4.099, 6.018], [4.528, 6.225, 8.392], [7.127, 6.393, 13.99], [8.641, 9.618, 7.878], [7.549, 8.554, 5.027], [6.201, 2.267, 11.677], [1.961, 4.163, 11.954], [0.167, 6.698, 8.413], [8.772, 8.165, 7.176], [3.753, 8.69, 8.854], [2.664, 9.79, 9.106], [9.89, 0.076, 7.6], [8.982, 4.371, 9.812], [0.85, 3.59, 9.761], [0.75, 8.021, 7.616], [9.299, 5.728, 10.693], [4.4, 1.149, 13.694], [2.434, 0.303, 7.912], [7.437, 8.261, 10.489], [6.972, 8.834, 11.879], [2.262, 3.43, 10.504], [3.298, 4.43, 9.776], [5.025, 7.752, 8.437], [9.002, 6.321, 5.208], [6.177, 1.84, 10.086], [10.246, 2.674, 7.75], [1.845, 4.118, 15.47], [6.013, 2.256, 8.583], [4.816, 10.294, 14.506], [3.163, 4.462, 6.989], [9.903, 3.092, 9.315], [5.848, 3.775, 12.007], [7.734, 1.922, 12.186], [3.552, 1.296, 5.668], [1.809, 5.321, 6.687], [5.203, 1.135, 12.282], [9.44, 5.14, 6.236], [1.423, 5.681, 8.24], [2.34, 0.419, 6.302], [0.484, 4.037, 12.652], [8.935, 7.883, 5.568], [7.305, 10.165, 7.154], [1.922, 9.642, 10.44], [0.756, 4.052, 14.224], [4.047, 4.688, 8.381], [1.264, 8.144, 6.067], [5.156, 1.198, 7.686], [0.493, 4.634, 5.966], [6.111, 7.962, 9.556], [9.189, 1.503, 11.69], [9.362, 1.772, 10.067], [9.471, 5.82, 7.714], [0.996, 1.225, 5.897], [10.416, 8.448, 5.164], [8.056, 6.733, 10.73], [2.024, 6.709, 5.82], [6.22, 2.295, 5.558], [6.49, 9.203, 6.106], [7.465, 2.416, 7.874], [5.609, 8.139, 6.961], [10.428, 6.744, 9.989], [2.268, 9.375, 5.78], [2.799, 1.037, 13.539], [5.518, 10.246, 5.371], [4.159, 5.016, 23.922], [5.168, 6.884, 18.252], [6.643, 10.264, 22.155], [8.118, 3.265, 23.541], [9.136, 6.803, 19.788], [5.346, 8.466, 20.305], [5.048, 3.189, 18.281], [1.393, 3.261, 22.156], [4.161, 8.513, 23.919], [6.64, 3.266, 22.159], [9.366, 3.273, 21.954], [4.161, 1.514, 23.919], [7.746, 10.233, 18.157], [5.528, 5.016, 22.449], [4.119, 10.267, 21.962], [2.803, 8.612, 19.867], [3.287, 4.78, 15.108], [1.394, 6.761, 22.158], [1.719, 1.509, 23.969], [9.413, 1.517, 23.908], [8.008, 1.438, 20.051], [0.28, 5.012, 22.441], [0.009, 8.537, 20.263], [6.973, 8.516, 23.97], [1.718, 5.009, 23.971], [0.043, 1.553, 20.3], [2.705, 1.461, 20.206], [5.304, 1.48, 20.216], [4.331, 9.996, 16.509], [0.283, 8.511, 22.438], [4.115, 6.767, 21.963], [4.951, 5.014, 20.249], [8.002, 8.526, 20.028], [9.864, 0.148, 12.129], [6.582, 1.418, 18.489], [2.893, 8.532, 16.516], [6.633, 8.467, 18.518], [0.284, 1.511, 22.438], [6.974, 1.514, 23.969], [2.813, 0.267, 17.991], [4.83, 2.566, 14.392], [9.206, 10.236, 19.775], [4.425, 3.099, 16.296], [1.719, 8.513, 23.969], [5.696, 8.496, 16.271], [6.642, 6.764, 22.159], [1.396, 10.262, 22.153], [1.038, 5.05, 18.46], [4.509, 6.965, 13.976], [5.37, 1.346, 16.665], [9.412, 5.017, 23.915], [9.05, 3.202, 19.779], [9.414, 8.513, 23.91], [8.119, 6.763, 23.542], [4.114, 3.27, 21.964], [9.366, 6.766, 21.954], [6.972, 5.014, 23.972], [2.864, 3.26, 23.548], [8.12, 10.263, 23.539], [5.531, 1.514, 22.448], [9.369, 10.265, 21.954], [2.866, 10.261, 23.545], [5.219, 10.039, 18.379], [3.967, 3.128, 19.941], [7.67, 3.073, 18.165], [3.996, 6.916, 19.87], [2.865, 6.761, 23.548], [5.532, 8.515, 22.447], [3.852, 10.304, 19.855], [0.105, 5.064, 20.286], [1.087, 5.125, 16.448], [1.31, 1.634, 18.678], [-0.06, 6.798, 18.229], [7.776, 6.842, 18.119], [2.402, 3.576, 18.862], [1.479, 0.68, 11.996], [1.357, 8.556, 18.264], [6.202, 8.281, 13.935], [-0.058, 3.207, 18.277], [6.497, 4.992, 18.393], [4.061, 6.737, 16.241], [9.997, 5.233, 12.104], [0.136, 10.448, 18.302], [2.341, 2.739, 16.211], [8.063, 4.993, 19.962], [5.572, 4.995, 13.854], [9.071, 5.91, 15.728], [2.83, 6.944, 11.719], [5.609, 4.763, 16.181], [2.621, 6.328, 18.522]]}, "notes_on_the_results": {"known_limit": "Where our DFT code holds a lanthanide's 4f shell in the core, it uses pslibrary's PAW files with an added f projector. That projector was set by agreement with VASP, so a repeat in VASP isn't wholly independent. "}, "run_times": ["melt and quench of 2 cells with the learned potential PET-MAD, 64 runs (162 atoms): 2,013 to 7,165 s each on 4 vCPUs (AMD EPYC, Intel Xeon).", "r²SCAN relaxation in our DFT code, 127 runs (162 atoms): 134 to 1,082 s each on 16 vCPUs (AMD EPYC, Intel Xeon).", "HSE06 single point in our DFT code, 4 runs (162 atoms): 441 to 840 s each on 16 vCPUs (AMD EPYC, Intel Xeon)."]}